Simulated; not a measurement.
{"formula": "Ni21In2P6", "space_group": "Fm-3m", "property": "Bader charges", "method": {"name": "r²SCAN, with Bader's analysis of the density", "program": "our DFT code", "known_error": "In our tests on over 100 crystals, our DFT code's and VASP's mean charges of an element differed by 0.01 e in the median, and by about 0.3 e at most, in perchlorates, where our DFT code's match a calculation with all the electrons."}, "notes": ["Sites are numbered by element in the order of the structure's list, and are given only where an element's atoms differ by 0.05 e or more.", "A Bader charge is not an oxidation state: in a salt it's usually smaller, and in an alloy it also counts how the atoms share the space.", "Our own script averages the atoms' charges, and gives any maximum of the density on a bond between two like atoms of a non-metal or metalloid to those atoms.", "Electrons between the atoms, as in an electride, count as an atom's unless the density has a maximum there."], "structure": {"cell": {"a": 10.999}, "sites": [["Ni", "4a", 0, 0, 0], ["Ni", "32f", 0.3849, 0.3849, 0.3849], ["Ni", "48h", 0, 0.1741, 0.1741], ["In", "8c", 0.25, 0.25, 0.25], ["P", "24e", 0.262, 0, 0]], "relaxed_in": "r²SCAN", "starting_structure": "a calculated one from the Materials Project"}, "values": {"mean_charges_e": {"Ni": 0.05, "In": 0.66, "P": -0.39}, "charges_of_unlike_sites_e": {"Ni1": 0.27, "Ni2": 0.08, "Ni3": 0.01}, "mean_basin_volumes_Å3": {"Ni": 11.0, "In": 15.8, "P": 11.8}}, "ground_state": {"method": "r²SCAN", "program": "our DFT code", "energy_above_hull_meV_per_atom": 0, "magnetic_order": "none"}, "run_times": {"this_property": ["Our DFT code, r²SCAN single point with Bader charges (29 atoms, 7×7×7 k-mesh): 37 s on 16 vCPUs (AMD EPYC)."]}}